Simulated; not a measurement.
{"film": "amorphous In–Ga–Zn oxide (In:Ga:Zn = 10:1:1)", "defect": "one added H", "series": "Added H atoms in amorphous In–Ga–Zn oxide (In:Ga:Zn = 10:1:1), from site to site", "method": "Plane-wave PAW DFT in our DFT code, at the one k-point (¼, ¼, ¼) and at the film's own fixed lattice. r²SCAN found the structures, with the middle of a smooth cutoff at 330 eV in the searches and then at 540 eV. HSE06, DD-PBE0 and HISS are single points at those structures, at 510 eV. DD-PBE0 has 1/ε∞ = 0.25 of exact exchange, by the film's calculated ε∞, and HISS is a double range-separated hybrid. An even number of electrons was relaxed without spin, and then tested for a lower magnetic state in r²SCAN, but in the hybrids only at saddles with a narrow gap. \"HSE06, relaxed\" is no single point, but has each structure converged again in HSE06. At each charge DFT relaxed starting structures about the site, and for a full shell that stayed there a learned potential proposed more. The lowest form at the site was taken, which needn't be the lowest in the cell. Where hops were searched, it then settled, step by step, into any lower minimum that it reaches with its electrons kept, either over less than 0.2 eV or, if that minimum is no hop away, by a way no higher than its lowest hop. Values are for the settled form unless they say otherwise. H was searched throughout one sphere, of radius 3.5 Å about an O, so its forms lie at different places. At +1 it's a hydroxyl. At −1 it was searched as H⁻ on metal, and separately as a hydroxyl beside two electrons that metals trap within 4.2 Å of the H, and a level takes the lower of those in each method unless it says otherwise. That second search mostly began by drawing two metals together as the O between them made way. It had no learned potential, hops or settling, so how fast its form arises is unknown, and charge 0 wasn't started from it. A hop moves an O or H by over 1.5 Å to another site, or changes what an H is bonded to. It keeps any trapped electrons at every minimum and saddle on its way, and in r²SCAN has a barrier back of at least 0.15 eV. Its barrier is r²SCAN's highest saddle over the start, with no zero-point energy or correction for images. Where it has several, those within 0.1 eV of that one were tested too, and some lower ones, as where its prefactor is large. Its rate adds the waiting time over any of them that lengthens the wait by a quarter or more in some method. An untested one may still be the slowest. A rate is along that one way, and counts no time in any minimum but the start. A hop's end may fall further. A single hop may be undone, so these aren't the activation energies of diffusion. Climbing-image nudged elastic bands (NEBs) ran towards the likeliest neighbouring minima. A saddle was sought at each hump, and any that converged was relaxed down both sides, until saddles, or NEBs with no hump, joined the two ends, or a few rounds had run. The lowest hops found are given, with each sort of end in turn. Rates are from harmonic transition-state theory with quantum modes and no thermal expansion, times Skodje and Truhlar's tunnelling factor for a parabolic barrier. A prefactor is one saddle's rate divided by exp(−barrier/kT), so it includes the zero-point energy, which the barrier leaves out. Every method's rate has r²SCAN's prefactor, in which any other mode within 15 cm⁻¹ of zero counts as 15. The modes are the whole cell's, at the lower cutoff. Structures and charges are r²SCAN's. In, Ga and Zn count as bonded to O within 2.65, 2.35 and 2.5 Å, and to H within 2.45, 2.2 and 2.25. A bond to O is broken or made if it passes that by 0.15 Å on both sides. Coordinates are in Å from the O, the vacant site, the H or the middle of two H.", "film's_making": "The film is modelled by 7 cubic, periodic and stoichiometric cells of 177 atoms, with no surface and no hydrogen of their own. A learned potential cooled each from a melt, at 30 K/ps from 1,900 to 700 K, at no pressure. Most compositions were cooled more slowly, but those like this one then tend to crystallise. 1 more of this film's cells was dropped for beginning to crystallise. r²SCAN relaxed the cells to zero pressure, though a cube keeps a shear stress of about 1 GPa, and aged them: it put a vacancy (neutral, and +2) or a proton at each O, or a hydride beside each metal atom, relaxed, undid that and relaxed again, and kept any form that was over 0.04 eV lower with no O–O or metal–metal bond. A wider search can still find lower ones. A sputtered or ALD film isn't made so, and its structure may differ.", "known_errors": "At 34 sites r²SCAN's search was repeated with twice the effort and another seed. Of their 50 lowest barriers, 37 stayed within 0.05 eV. The rest moved by a median of 24%, and three several-fold, mostly as the defect began in another form. At the full cutoff and with opposite finite differences, 12 hops' r²SCAN prefactors moved by 0.08 of a decade (root mean square; 20%), but the harmonic approximation itself wasn't tested. Converged again in cells eight times as large, in r²SCAN at the lower cutoff, 61 barriers moved by 0.10 eV (root mean square; 12% of their mean), and most where the defect rearranges the film widely. Nine more had saddles whose filled level lay over r²SCAN's conduction edge or within 0.3 eV of it, and at least four of those ionised. Even with their electrons kept at the defect, the nine fell by 25% on average (17% in HSE06 at those structures), and two by over 75%. At the same structures, 31 r²SCAN barriers differed in VASP by 0.05 eV (root mean square; 6%). Against the RPA at the same structures, 36 barriers of defects with H were on average 12% lower in r²SCAN, and 7 to 8% in HSE06 and DD-PBE0, while HISS's scattered by 12%. For 24 of bare vacancies, the root mean square difference was 5% in HSE06 and DD-PBE0, 10% in r²SCAN and 14% in HISS. ", "lab_check": "We found no measurement of single hops in a film, or of H⁻'s, so only H⁺'s long-range diffusion was tested. For H⁺ in crystalline In₂O₃, HSE06's diffusivity at 450 °C was 6 times the measured one, within our bar of 30 times, but its activation energy was 44% (0.21 eV) too high, which misses our bar of 25%. In amorphous InGaZnO₄, HSE06's diffusivity (a geometric mean of eight cells) was off from four measured ones by a factor of 12 (from the logarithms' root mean square), within the bar of 30, being about 12 times too low at 100 °C and 19 times too high at 400. Its activation energy was 54% (0.44 eV) over the slope through those four, which misses the bar of 25%, and the other methods' were 46 to 68% over. The search was widened after the first comparison, in which HSE06 had a factor of 14 and 61%. The four are from one study, by way of a later paper's figure, of films rich in H whose ratio we took to be 1:1:1, and don't lie on one line: deuterium's slope up to 200 °C is 0.89 eV, and H's from 300 °C is 1.29. In crystalline ZnO, where we set no bar as measured slopes disagree, HSE06's diffusivity at 300 °C was about 85 times two measured ones, which traps may lower. Models of films' anneals and transistors' drift that were built on like calculations have missed their tests against measurements.", "cell": {"atoms": "In60 Ga6 Zn6 O105", "side_Å": 13.31, "film's_density_g/cm³": 6.57}, "site": "cell 2, site 75, an O that was chosen at random, apart from its cell's others", "charges": [{"charge": "+1", "start": {"hydrogen_is": "a hydroxyl", "hydrogen": [{"nearest_O_Å": 0.974, "next_O_Å": 2.29, "between_those_O_Å": 2.81, "nearest_O's_metals": "In at 2.24 Å (6 O), In at 2.28 Å (6 O), In at 2.36 Å (6 O)", "Bader_charge_e": 0.59}]}, "search": "20 relaxations at neighbouring places, 32 NEBs and 51 saddles", "hops": [{"hop": "the proton moves to another O", "saddles_on_the_way": 1, "H_moves_Å": [1.32], "film's_change": {"furthest_move": "In by 0.54 Å", "move_over_0.5_Å": "1 In", "bonds_broken": "1 In–O", "bonds_made": "1 In–O"}, "saddle": {"its_unstable_mode_moves_most": "H", "hydrogen": [{"nearest_O_Å": 1.188, "next_O_Å": 1.28, "between_those_O_Å": 2.45, "nearest_O's_metals": "In at 2.18 Å (6 O), In at 2.22 Å (6 O), In at 2.29 Å (6 O)", "Bader_charge_e": 0.61}], "atoms_within_3.5_Å_of_the_moving_H_xyz": "H 0.00 0.00 0.00; O 0.26 -0.18 1.15; O -0.44 -0.01 -1.20; In -1.33 -1.66 1.10; In 1.41 -0.38 -2.19; In -0.98 1.34 2.35; O 2.86 -0.08 -0.66; In -1.24 2.29 -1.36; In 2.41 -0.42 1.64; O -2.22 1.88 0.52; O 0.55 2.92 -0.68; In -1.51 -1.68 -2.38; O 0.13 -3.24 0.62; O -3.24 -0.72 0.59; O -1.92 -0.44 2.86", "imaginary_wavenumber_cm⁻¹": 866}, "end": {"hydrogen_is": "a hydroxyl", "hydrogen": [{"nearest_O_Å": 0.995, "next_O_Å": 1.76, "between_those_O_Å": 2.73, "nearest_O's_metals": "In at 2.16 Å (5 O), In at 2.41 Å (5 O), In at 2.51 Å (6 O)", "Bader_charge_e": 0.6}]}, "end_over_the_start_eV": {"r²SCAN": 0.09, "HSE06": 0.06, "DD-PBE0": 0.07, "HISS": 0.05, "HSE06, relaxed": 0.07}, "barrier's_range_across_methods": {"eV": 0.09, "percent_of_their_mean": 24}, "zero-point_change_eV": -0.12, "rates": {"100 °C": {"prefactor_THz": 120.0, "log10_of_the_rate_per_second": {"r²SCAN": 9.7, "HSE06": 9.5, "DD-PBE0": 9.4, "HISS": 8.6, "HSE06, relaxed": 9.4}, "range_in_decades": 1.2, "H's_rate_over_D's": 4.6}, "250 °C": {"prefactor_THz": 33.0, "log10_of_the_rate_per_second": {"r²SCAN": 10.4, "HSE06": 10.3, "DD-PBE0": 10.2, "HISS": 9.6, "HSE06, relaxed": 10.2}, "range_in_decades": 0.8, "H's_rate_over_D's": 3.0}, "400 °C": {"prefactor_THz": 17.0, "log10_of_the_rate_per_second": {"r²SCAN": 10.8, "HSE06": 10.7, "DD-PBE0": 10.7, "HISS": 10.2, "HSE06, relaxed": 10.7}, "range_in_decades": 0.6, "H's_rate_over_D's": 2.4}}}, {"hop": "the proton moves to another O", "saddles_on_the_way": 1, "H_moves_Å": [1.47], "film's_change": {"furthest_move": "O by 0.61 Å", "move_over_0.5_Å": "1 O and 1 Zn", "bonds_broken": "1 In–O and 1 Zn–O", "bonds_made": "1 Zn–O"}, "saddle": {"its_unstable_mode_moves_most": "H", "hydrogen": [{"nearest_O_Å": 1.219, "next_O_Å": 1.3, "between_those_O_Å": 2.51, "nearest_O's_metals": "In at 2.09 Å (5 O), In at 2.30 Å (6 O), In at 2.32 Å (6 O)", "Bader_charge_e": 0.61}], "imaginary_wavenumber_cm⁻¹": 1165}, "end": {"hydrogen_is": "a hydroxyl", "hydrogen": [{"nearest_O_Å": 0.974, "next_O_Å": 2.32, "between_those_O_Å": 3.05, "nearest_O's_metals": "In at 2.11 Å (5 O), In at 2.24 Å (6 O), In at 2.43 Å (6 O)", "Bader_charge_e": 0.59}]}, "end_over_the_start_eV": {"r²SCAN": 0.23, "HSE06": 0.24, "DD-PBE0": 0.24, "HISS": 0.27, "HSE06, relaxed": 0.22}, "barrier's_range_across_methods": {"eV": 0.09, "percent_of_their_mean": 13}, "zero-point_change_eV": -0.14, "rates": {"100 °C": {"prefactor_THz": 4100.0, "log10_of_the_rate_per_second": {"r²SCAN": 6.4, "HSE06": 6.2, "DD-PBE0": 6.1, "HISS": 5.1, "HSE06, relaxed": 6.4}, "range_in_decades": 1.3, "H's_rate_over_D's": 6.7}, "250 °C": {"prefactor_THz": 800.0, "log10_of_the_rate_per_second": {"r²SCAN": 8.3, "HSE06": 8.2, "DD-PBE0": 8.1, "HISS": 7.4, "HSE06, relaxed": 8.3}, "range_in_decades": 0.9, "H's_rate_over_D's": 3.6}, "400 °C": {"prefactor_THz": 370.0, "log10_of_the_rate_per_second": {"r²SCAN": 9.4, "HSE06": 9.3, "DD-PBE0": 9.3, "HISS": 8.7, "HSE06, relaxed": 9.4}, "range_in_decades": 0.7, "H's_rate_over_D's": 2.7}}}, {"hop": "the proton moves to another O", "saddles_on_the_way": 4, "at_the_highest": "a rearrangement on the way", "H_moves_Å": [4.23], "film's_change": {"furthest_move": "In by 1.45 Å", "move_over_0.5_Å": "3 In and 4 O", "bonds_broken": "5 In–O and 1 Zn–O", "bonds_made": "5 In–O, 1 Ga–O and 1 Zn–O"}, "saddle": {"its_unstable_mode_moves_most": "O", "hydrogen": [{"nearest_O_Å": 0.996, "next_O_Å": 1.84, "between_those_O_Å": 2.7, "nearest_O's_metals": "In at 2.24 Å (6 O), In at 2.27 Å (7 O), In at 2.37 Å (6 O)", "Bader_charge_e": 0.55}], "moving_O's_metals": "In at 2.05 Å (5 O), In at 2.07 Å (6 O)", "imaginary_wavenumber_cm⁻¹": 86}, "end": {"hydrogen_is": "a hydroxyl", "hydrogen": [{"nearest_O_Å": 0.982, "next_O_Å": 1.83, "between_those_O_Å": 2.78, "nearest_O's_metals": "In at 2.18 Å (5 O), In at 2.23 Å (6 O)", "Bader_charge_e": 0.6}]}, "end_over_the_start_eV": {"r²SCAN": -0.73, "HSE06": -0.7, "DD-PBE0": -0.71, "HISS": -0.72, "HSE06, relaxed": -0.68}, "barrier's_range_across_methods": {"eV": 0.04, "percent_of_their_mean": 4}, "zero-point_change_eV": -0.01, "rates": {"100 °C": {"prefactor_THz": 0.6, "log10_of_the_rate_per_second": {"r²SCAN": -0.3, "HSE06": -0.4, "DD-PBE0": -0.4, "HISS": -0.7, "HSE06, relaxed": -0.7}, "range_in_decades": 0.5, "H's_rate_over_D's": 1.1}, "250 °C": {"prefactor_THz": 0.51, "log10_of_the_rate_per_second": {"r²SCAN": 3.1, "HSE06": 3.1, "DD-PBE0": 3.0, "HISS": 2.8, "HSE06, relaxed": 2.8}, "range_in_decades": 0.3, "H's_rate_over_D's": 1.1}, "400 °C": {"prefactor_THz": 0.47, "log10_of_the_rate_per_second": {"r²SCAN": 5.0, "HSE06": 4.9, "DD-PBE0": 4.9, "HISS": 4.7, "HSE06, relaxed": 4.7}, "range_in_decades": 0.3, "H's_rate_over_D's": 1.1}}}]}, {"charge": "−1", "start": {"hydrogen_is": "H on metal", "hydrogen": [{"nearest_O_Å": 2.457, "its_metals": "In at 1.92 Å (5 O), In at 1.98 Å (5 O)", "Bader_charge_e": -0.42}]}, "search": "22 relaxations at neighbouring places, 13 NEBs and 18 saddles", "ionising": "It can give electrons to the conduction band, as it becomes a hydroxyl. In r²SCAN the lowest such way found has its top 0.85 eV over the start. That is only an upper bound, and has no rate, since the band lies well over its true edge at this k-point. That way is lower than any hop that was found at this charge, so in r²SCAN it would probably ionise first.", "hops": [{"hop": "H moves among the metals", "saddles_on_the_way": 1, "H_moves_Å": [2.65], "film's_change": {"furthest_move": "O by 1.77 Å", "move_over_0.5_Å": "4 O", "bonds_broken": "2 In–O and 2 Zn–O", "bonds_made": "1 In–O and 1 Zn–O"}, "saddle": {"its_unstable_mode_moves_most": "H", "hydrogen": [{"nearest_O_Å": 2.098, "its_metals": "In at 1.76 Å (4 O), In at 2.22 Å (5 O)", "Bader_charge_e": -0.33}], "imaginary_wavenumber_cm⁻¹": 130}, "end": {"hydrogen_is": "H on metal", "hydrogen": [{"nearest_O_Å": 2.447, "its_metals": "In at 1.80 Å (4 O), In at 2.01 Å (4 O)", "Bader_charge_e": -0.46}]}, "end_over_the_start_eV": {"r²SCAN": 0.33, "HSE06": 0.33, "DD-PBE0": 0.34, "HISS": 0.3}, "barrier's_range_across_methods": {"eV": 0.03, "percent_of_their_mean": 3}, "zero-point_change_eV": -0.03, "rates": {"100 °C": {"prefactor_THz": 33.0, "log10_of_the_rate_per_second": {"r²SCAN": 0.6, "HSE06": 0.8, "DD-PBE0": 0.8, "HISS": 0.6, "HSE06, relaxed": 1.0}, "range_in_decades": 0.4, "H's_rate_over_D's": 1.2}, "250 °C": {"prefactor_THz": 32.0, "log10_of_the_rate_per_second": {"r²SCAN": 4.3, "HSE06": 4.5, "DD-PBE0": 4.4, "HISS": 4.3, "HSE06, relaxed": 4.6}, "range_in_decades": 0.3, "H's_rate_over_D's": 1.1}, "400 °C": {"prefactor_THz": 32.0, "log10_of_the_rate_per_second": {"r²SCAN": 6.3, "HSE06": 6.5, "DD-PBE0": 6.5, "HISS": 6.3, "HSE06, relaxed": 6.5}, "range_in_decades": 0.2, "H's_rate_over_D's": 1.1}}, "notes": ["At the end, relaxing in HSE06 led to another structure, with a move of 1.5 Å, so that has no value."]}, {"hop": "H moves among the metals", "saddles_on_the_way": 1, "H_moves_Å": [3.14], "film's_change": {"furthest_move": "O by 1.11 Å", "move_over_0.5_Å": "2 O", "bonds_broken": "1 In–O and 2 Zn–O", "bonds_made": "1 In–O and 1 Zn–O"}, "saddle": {"its_unstable_mode_moves_most": "H", "hydrogen": [{"nearest_O_Å": 2.304, "its_metals": "Zn at 1.69 Å (3 O)", "Bader_charge_e": -0.39}], "atoms_within_3.5_Å_of_the_moving_H_xyz": "H 0.00 0.00 0.00; Zn -0.51 0.67 1.47; O -0.20 -0.87 -2.12; O 0.05 -1.08 2.12; Ga -1.23 0.68 -1.96; O 0.98 1.98 1.12; O -1.57 1.93 -0.67; In 2.56 0.98 0.31; In 1.17 -2.40 0.79; O -0.80 -2.84 0.16; Zn -1.78 -1.84 1.58; O -2.73 -0.63 -1.29; O 2.82 -1.11 0.58; In 0.02 3.33 -0.13; O -2.86 -0.27 1.82; In -1.57 -2.33 -1.93; O 2.84 0.27 -1.87; O 0.22 1.48 -3.10", "imaginary_wavenumber_cm⁻¹": 231}, "end": {"hydrogen_is": "H on metal", "hydrogen": [{"nearest_O_Å": 2.327, "its_metals": "Zn at 1.61 Å (3 O), In at 2.12 Å (6 O)", "Bader_charge_e": -0.43}]}, "end_over_the_start_eV": {"r²SCAN": 0.54, "HSE06": 0.56, "DD-PBE0": 0.57, "HISS": 0.58, "HSE06, relaxed": 0.56}, "barrier's_range_across_methods": {"eV": 0.14, "percent_of_their_mean": 14}, "zero-point_change_eV": -0.05, "rates": {"100 °C": {"prefactor_THz": 260.0, "log10_of_the_rate_per_second": {"HSE06": 0.6, "DD-PBE0": 0.4, "HISS": -0.4, "HSE06, relaxed": 1.0}, "range_in_decades": 1.5, "H's_rate_over_D's": 1.5}, "250 °C": {"prefactor_THz": 210.0, "log10_of_the_rate_per_second": {"HSE06": 4.5, "DD-PBE0": 4.3, "HISS": 3.7, "HSE06, relaxed": 4.8}, "range_in_decades": 1.0, "H's_rate_over_D's": 1.3}, "400 °C": {"prefactor_THz": 200.0, "log10_of_the_rate_per_second": {"HSE06": 6.6, "DD-PBE0": 6.5, "HISS": 6.1, "HSE06, relaxed": 6.9}, "range_in_decades": 0.8, "H's_rate_over_D's": 1.3}}, "notes": ["At the saddle, in r²SCAN, the highest filled level lies over the conduction edge or within 0.3 eV of it, so in a larger cell the band may take its electrons.", "At the end, in r²SCAN, the highest filled level lies over the conduction edge or within 0.3 eV of it, so in a larger cell the band may take its electrons."]}]}], "note_on_the_runs": "A run of rough relaxations has up to four, with the time of all and the steps of the longest.", "run_times": ["rough r²SCAN relaxations of a search, in our DFT code, 12 runs (178 atoms): 164 to 549 s each on 8 vCPUs (AMD EPYC).", "rough r²SCAN bands, with their saddles and descents, in our DFT code, 45 runs (178 atoms): 101 to 2,735 s each on 8 vCPUs (AMD EPYC, Intel Xeon).", "r²SCAN saddle search and single point, in our DFT code, 6 runs (178 atoms): 263 to 875 s each on 8 vCPUs (AMD EPYC).", "single points in HSE06, DD-PBE0, HISS, with the search for lower states, in our DFT code, 10 runs (178 atoms): 39 to 101 s each on one H200.", "HSE06 saddle search and single point, in our DFT code, 5 runs (178 atoms): 32 to 43 s each on one H200.", "r²SCAN relaxation and single point, in our DFT code, 5 runs (178 atoms): 279 to 420 s each on 8 vCPUs (AMD EPYC).", "HSE06 relaxation and single point, in our DFT code, 5 runs (178 atoms): 21 to 60 s each on one H200.", "the whole cell's rough r²SCAN force constants, by finite differences, in our DFT code, 7 runs (178 atoms): 201 to 326 s each on one H200."]}